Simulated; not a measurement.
{"fragment": "CF2C(O)CC(CF2)O", "formula": "C5O2F4", "face": "η₂-CuAl(001)", "about": "Part of a network of reactions for the thermal atomic layer deposition of CuAl on itself. The slab was cut from the crystal at rev-vdW-DF2's lattice (a = 12.064, b = 4.085, c = 6.914 Å), and is 11.3 Å thick, with its lowest 70% of atoms held and Al and Cu outermost. That cell is monoclinic, with β = 124.9°. In rev-vdW-DF2 it had the lowest surface energy of 43 endings of 6 low-index faces that aren't polar, each in its smallest cell, at chemical potentials midway between those of the film's equilibria with its two neighbouring solids. In rev-vdW-DF2's tests of this slab with Cl, CO and an adatom, a finer k-mesh than the energies' moved an energy of adsorption by up to 0.02 eV (1.6%), a wider cell (where the site was the same) by 0.01 eV (1.1%), and more held layers by 0.05 eV (3.6%), where the percentages are of those energies' mean size. The film is taken to be this form of the crystal, though it may grow in another, or be amorphous.", "method": "Plane-wave PAW DFT. rev-vdW-DF2 made the structures and vibrations, from starts that learned potentials proposed, and r²SCAN+rVV10, optB88-vdW and RPBE are single points on those structures. optB88-vdW is close kin to rev-vdW-DF2, so their agreement shows little, and RPBE has no dispersion, so it binds large fragments too weakly. A star marks what is adsorbed. Each fragment is alone in its cell on a clean face, where a film that grows is crowded and rough. Energies are electronic, with no zero-point energy unless they say so. The slab is Al72Cu66, with its lowest 96 atoms held, in a cell of 1.48 nm² by 30 Å, with a dipole correction. Its k-mesh is 2×2 shifted for structures and 3×3 shifted for energies, which are extrapolated from a Gaussian smearing of 0.2 eV. Each energy had a search for lower electronic states. rev-vdW-DF2's also tested for a magnet, and the other methods have spin only where it found one. Free molecules and solids were relaxed in rev-vdW-DF2 too, in cells and meshes of their own, and each method has one cutoff for them and the slab. Atoms count as bonded within 1.22 times the sum of their covalent radii plus 0.1 Å, and hollows of different stacking aren't told apart. Wavenumbers are with the slab held still, so by the reduced mass the stretch of a bond to one of its atoms is too low, by up to about half where that atom is much the lighter.", "search": "The learned potential PET-MAD relaxed 112 starts, which were made by docking it at random sites. It then tried 96 changes to the lowest. Another learned potential relaxed 144 more starts. DFT relaxed 4 of the proposed structures.", "known_errors": ["Against 9 binding energies of H, O and small molecules on Ru, Rh and Ir, derived from measurements, the mean absolute error was 0.33 eV (29% of the mean size) in rev-vdW-DF2, 0.49 (43%) in r²SCAN+rVV10, 0.33 (29%) in optB88-vdW and 0.29 (25%) in RPBE. In rev-vdW-DF2, all of them were too strong. RPBE's error is mostly that of NH₃ and two alkanes, which it binds too weakly or not at all. In rev-vdW-DF2, 7 differences between them of over 0.2 eV (0.61 on average) were 25% off, and 100% had the right sign. So rev-vdW-DF2 missed our pass mark (0.2 eV and 25%, with differences under 50% off and 85% right in sign). Trends between faces are barely tested. No measured case had a halogen, a precursor or a large ligand, or was on Mo or a compound.", "A random 75 early fragments were searched again, about three times as hard and from another seed. In rev-vdW-DF2 that found a state over 0.1 eV lower (3% of a mean formation energy) in 6 of them, by at most 0.8 eV. The larger ones among them had had about 50 to 65 starts on PET-MAD, where later ones have 112."], "first_starts_that_became_something_else_on_PET-MAD": {"CF2C(O)CC(CF)O* + F*": 24, "cyclo[C(C(CF2)(O))C(O)CF]* + F*": 7, "CFC(O)CC(CF)O* + 2 F*": 4, "cyclo[C(C(CF)(O))C(O)CF]* + 2 F*": 4, "others": 9}, "formation_energy_eV": {"reaction": "2 H2O(g) + 5 CH4(g) + 4 HF(g) → CF2C(O)CC(CF2)O* + 14 H2(g)", "rev-vdW-DF2": 8.25, "r²SCAN+rVV10": 9.24, "optB88-vdW": 7.75, "RPBE": 10.82, "range": "3.07 eV, 34% of their mean size (1.49 eV without RPBE)", "signs": "agree"}, "in_rev-vdW-DF2": {"bonded": "O to 1 Al (×2); C to 1 Al and 1 Cu; C to 1 Al", "bonds_to_the_slab_Å": {"O1–Al(s)": [1.78], "C3–Al(s)": [2.01], "C3–Cu(s)": [2.23], "O5–Al(s)": [1.81], "C6–Al(s)": [2.12]}, "own_bonds_Å": {"O1–C2": 1.35, "C2–C3": 1.47, "C3–C4": 1.43, "C4–O5": 1.32, "C4–C6": 1.49, "C6–F7": 1.38, "C6–F8": 1.38, "C2–C9": 1.36, "C9–F10": 1.32, "C9–F11": 1.33}, "bader_charge_e": -2.82, "bader_charges_e": {"O1": -1.33, "C2": 0.68, "C3": -0.71, "C4": 0.67, "O5": -1.35, "C6": 0.62, "F7": -0.65, "F8": -0.64, "C9": 1.14, "F10": -0.62, "F11": -0.63}, "work_function_eV": {"clean": 4.1, "with_it": 4.97}, "d_band_centre_of_the_bonded_atoms_when_clean_eV": -3.42, "largest_move_of_a_slab_atom_Å": 0.47, "poses_and_their_eV_above_it_on_the_structures_mesh": [["O to 1 Al (×2); C to 1 Al and 1 Cu; C to 1 Al", 0.0], ["O to 1 Al (×2); C to 1 Al (×2)", 0.14], ["O to 2 Al; C to 1 Al (×2); O to 1 Al", 0.21], ["O to 1 Al (×2); C to 1 Al; C to 1 Cu (×2); F to 1 Al", 0.26]], "structure_Å": "O1 0.00 0.00 1.92; C2 -1.22 0.22 2.46; C3 -2.44 0.10 1.65; C4 -3.70 0.68 1.96; O5 -4.81 0.04 1.65; C6 -3.93 2.13 2.18; F7 -2.89 2.77 2.84; F8 -5.08 2.41 2.88; C9 -1.27 0.43 3.81; F10 -0.19 0.46 4.59; F11 -2.38 0.55 4.52; Al(s) 0.29 -0.19 0.17; Cu(s) -1.82 1.24 -0.17; Al(s) -2.52 -1.20 0.12; Al(s) -5.87 -0.15 0.19; Al(s) -3.88 2.76 0.16"}, "run_times": ["a search for a fragment's poses with the learned potential PET-MAD (149 atoms): 1,824 s on 16 vCPUs (Intel Xeon).", "relaxations with a learned potential, and not DFT (149 atoms): 32 s on one shared H100.", "rev-vdW-DF2 relaxation of a slab, 5 runs (138 to 149 atoms): 83 to 346 s each on 16 vCPUs (AMD EPYC, Intel Xeon).", "rev-vdW-DF2 single point on a slab, with a search for lower electronic states, 2 runs (138 atoms): 58 to 892 s each on 16 vCPUs (AMD EPYC, Intel Xeon).", "r²SCAN+rVV10 single point on a slab, with a search for lower electronic states, 2 runs (138 to 149 atoms): 311 to 341 s each on 16 vCPUs (AMD EPYC).", "optB88-vdW single point on a slab, with a search for lower electronic states, 2 runs (138 to 149 atoms): 133 to 238 s each on 16 vCPUs (AMD EPYC, Intel Xeon).", "RPBE single point on a slab, with a search for lower electronic states, 2 runs (138 to 149 atoms): 84 to 166 s each on 16 vCPUs (AMD EPYC, Intel Xeon).", "a run of the DFT code that needed more memory (149 atoms): 2,055 s on 16 vCPUs (Intel Xeon).", "rev-vdW-DF2 single point on a slab, with a search for lower electronic states (149 atoms): 363 s on 32 vCPUs (AMD EPYC).", "rev-vdW-DF2 force constants of an adsorbate by finite differences in the DFT code, 2 runs (149 atoms): 1,331 to 1,364 s each on 16 vCPUs (AMD EPYC, Intel Xeon)."]}